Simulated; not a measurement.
{"film": "Co", "face": "Co(0001)", "precursor": "CoCl2", "co_reactants": ["Al(CH3)3"], "about": "A calculated cycle of thermal atomic layer deposition (ALD), in growth on one face of the film itself, so it says nothing of nucleation on another material. Its values are calculated, and use a measurement only where they say so. The precursor and the process may never have been tried, and volatility wasn't calculated. * marks an adsorbed species, (g) a gas and (s) a solid. Formulas show which atoms are joined, and no multiple bonds.", "caveat": "In rev-vdW-DF2's tests of this slab with Cl, CO and an adatom, a finer k-mesh than the energies' moved an energy of adsorption by up to 0.02 eV (1.2%), a wider cell (where the site was the same) by 0.01 eV (0.7%), and more held layers by 0.02 eV (0.9%), where the percentages are of those energies' mean size. r²SCAN+rVV10 makes the clean slab a stronger magnet than rev-vdW-DF2 does (1.80 μB an atom against 1.67), and can stand apart on it: counted from CH₄ and H₂, it puts a C atom 0.67 eV higher, against at most 0.13 on the pure metals without spin.", "series": ["Thermal ALD on Co(0001) with Al(CH3)3, in which the metal's precursor changes", "Thermal ALD on Co(0001) from CoCl2, in which the co-reactant changes", "Thermal ALD from CoCl2 and Al(CH3)3, in which the film or its face changes"], "conditions": "CoCl2 at 10 Pa for 2 s, then Al(CH3)3 at 100 Pa for 10 s, each followed by 5 s in vacuum. Single CoCl2 units are in equilibrium with larger molecules, which are taken to land as such units with no barrier. Single Al(CH3)3 units are in equilibrium with larger molecules, which are taken to land as such units with no barrier.", "method": {"slab": "The slab was cut from the crystal at rev-vdW-DF2's lattice (a = 2.478, c = 4.003 Å), and is 6.0 Å thick, with its lowest 50% of atoms held. It's a magnet in rev-vdW-DF2, with up to 1.7 μB on an atom, and the learned potentials that proposed its structures take no spin.", "dft": "Plane-wave PAW DFT in our DFT code. Each adsorbed fragment and each step was calculated alone on a slab about 11 to 14 Å wide. Learned potentials proposed poses and paths, and rev-vdW-DF2 gave the structures and the adsorbates' harmonic vibrations. r²SCAN+rVV10, optB88-vdW and RPBE are single points on those. optB88-vdW is close kin to rev-vdW-DF2, so their agreement shows little. RPBE has no dispersion, and can leave a molecule unbound on those structures, which acts as a false barrier to its landing, so its kinetics means little for bulky precursors.", "network": "The steps were listed by rule: the loss of each ligand, the scissions of small fragments, chosen transfers of H and of ligands, and the ways to volatile products. A step outside that list may be faster. A metal complex or silane that any of our cycles doses is taken only in the pose in which it lands, even where a step makes it on the face. Some have a form that is lower by 0.2 to about 2 eV, so such a step can be far too slow. No step here joins C* to C2*, which can matter. The co-reactant by itself runs on all this cycle's steps, which depend on the precursor's ligands, so its own deposit, and whether growth counts as self-limited, can differ greatly between cycles on one face.", "rates": "Harmonic transition-state theory, on the adsorbates' own modes less a saddle's lowest, with those under 50 cm⁻¹ raised to that, and ideal gases with their full entropy. There's no tunnelling, and equivalent paths count once. Diffusion and a molecule's landing in its adsorbed state are assumed to have no barrier. An atom joins or leaves a solid, with no barrier, as a bare adatom. On a flat face a lone one usually lies well above the solid, so the last ligand may leave more easily at a real step or island. A metal atom can also do so with one of the face's O, as at a kink, and in a further run with one halogen. Either can give etching, which may or may not be real. Where DFT's layers of a compound film's own elements, or of Al or Zn, gather into islands, atoms also pass straight between those and the solids, which can speed etching as well as growth, though a step's values are a lone adatom's. Other atoms first have to leave theirs.", "simulation": "Our own mean-field rate equations, with 15 sites a nm² and nothing fitted to measurements, ran from the clean face for up to 100 cycles. Residues can go on building up for thousands, so even a growth that isn't marked as still changing may later fall, or stop. By-products never return, one with a metal, Si or B but no C or H leaves no faster than its vapour pressure in that functional allows (where it isn't also a reactant, and the calculated solids and 100 Pa of O2 can make it up; RPBE's is often many powers of ten above the others', and can give false etching), and the face keeps its structure. In a cycle, residues stay on top and block the face, and a solid that their chemical potentials favour is only noted. The precursor was also run by itself, on the steps that all its cycles on this face share, and once more with its metal's carbides, nitrides, oxides and phosphides free to grow and one atomic layer of the film within reach. Any carbon of its own can also become graphite, with no barrier, in a third such run, and in no other. In those three its own O, and its N except on a nitride, are crowded as its other fragments are. No other solid has a surface of its own, so the model can miss the growth of an oxide that ends a real window. The cycles ended sooner only where they repeated exactly, or were very slow to integrate. Any others are marked as still changing if their deposit varied by over 5% plus 0.005 atoms a nm² in the last 30, unless they swing. A swing's mean can depend on the time steps. Bare foreign adatoms that are under 1e-20 a site name no solid, unless the face also holds islands of them, or bare carbon chains.", "crowding": "A fragment's binding weakens as in DFT's layers of it, or of one with the same two or more atoms other than H, and steeply beyond the densest, which a small cell can make too sharp for a large ligand. Any other, and NH3, is raised by the layer's spreading pressure times its van der Waals footprint, and if it's volatile by at most its binding. Any attraction in DFT's layers is left out, unless single atoms gather into islands. A gas with a calculated vapour pressure counts as volatile above 1e-4 Pa, a sharp switch that can itself start or stop the growth. Only this cycle's own layers lend their curves, so another cycle on this face may crowd the same fragment differently. A molecule that may lie on top of the layer takes almost no room, so one that evaporates slowly can pile up past a layer. A metal complex's saddle is raised as its reactants are, and any other by the mean of its two sides. There are no hydrogen bonds between unlike species, so NH3 and H2O are hindered too much. In 5678 of our rev-vdW-DF2 calculations of a fragment or a saddle in a layer of another, made after this rule was chosen, the mean rise was 0.52 eV, and 0.80 eV by this rule, whose mean error was 0.50 eV (77% of the rises' mean size). 40% of those layers were of O, CO, Cl or F, and 75% on pure metals. A full layer can jam, since a step's products need their whole size in it, which can give a false lack of growth. Growth can be very sensitive to those sizes: making one residue 7% smaller cut one cycle's a hundredfold, and giving fragments that differ only in H their own sizes, in place of one, moved some onsets by over 200 K, in several functionals alike. The model also assumes that H crowds only H, that bare metal atoms crowd only each other, that a co-reactant's own O, N, halogen, Si, B, Al or Zn species crowd only each other (but for O beside a halide or oxide precursor), and that all the rest crowd each other. In DFT's layers those groups do crowd each other. The assumption stands in for a real layer's defects and for reactions on top of it, so the groups' amounts can add up to more than a real face holds. One further run has a single group."}, "checks_against_measurements": ["This model missed our pass mark against published processes (70% of each outcome right, and temperatures within 50 K, better than guessing their median and 75% in order). So did an earlier version, whose cases guided its changes. It ran at its own doses, on flat faces, and is fitted to no case, but wasn't built blind to any. Growth counted, self-limited or not, at any temperature that the paper tried, unless one foreign solid stayed favoured. The figures are rev-vdW-DF2's. Its new cases are too few for a pass. Of 6 processes that grew the metal, it grew it in 3, but all of those are just old cases with one more dose. In 6 that grew an oxide or a nitride, it grew no metal, but nothing else either. For 7 precursors, its temperatures of decomposition were a mean 219 K from the published ones (42% of the absolute temperature; +162 K with its sign), or 120 K (23%; +40 K) if their carbon can become graphite, against 85 K for guessing their median. Many of the published ones are only upper bounds, and one is disputed. On the old cases, which are no test of the changes, it grew the metal in 19 of the 24 that did (RPBE in 4, and rev-vdW-DF2 in 2 if every adsorbate crowds every other), and wrongly in 3 of the 11 that didn't. It was off by 78 K (16%; +58 K) in 18 lowest reported temperatures of growth, against 47 K for guessing, and by 267 K (50%; +255 K) in 8 of decomposition, or 126 K (24%; +37 K) with graphite, against 86 K. Temperatures outside 50 to 650 °C count as those ends, and without graphite 9 of the 15 precursors didn't decompose below 650 °C. Most of the processes that grew the metal burn the ligands of Ru, Rh or Ir, and none confirms the model's growth from a chloride, or of a silicide or an aluminide.", "The model also missed our pass mark on published processes for Co, Cu, Ni, Pt, W and four nitrides, with no silicide or aluminide among them. They were listed beforehand, but the model was then changed after runs on closely related cycles, and a few weren't calculated. In rev-vdW-DF2 it grew the metal in 13 of 15 that did (7 if every adsorbate crowds every other, and 4 in RPBE), though two of those were only a Cu precursor's own decomposition. The count stayed at 13 until more of nitrogen's steps were added, which made it 14, but that came after these results had been seen, so the gain is no test. It grew the metal in just 2 of 12 more that had been set aside as poorer tests. It grew a conducting nitride in 2 of 10 that did, and only from 450 °C. Of 28 that gave an oxide, another nitride or nothing, it wrongly grew the conductor in 11 (4 with that crowding), and nothing in 14. With O₂ or O₃ as the only co-reactant, all 12 processes of Co, Cu, Ni and W really gave oxides, but it gave the metal in 7. It was off by a mean 122 K (23% of the absolute temperature; +89 K with its sign) in 11 lowest reported temperatures of growth, most of all on the nitrides, against 79 K for guessing their median. In 11 temperatures of decomposition, many only bounds and none on Cu or Ni, it was off by 264 K (51%; +264 K), or 135 K (26%; +84 K) with graphite, against 66 K. Those figures count as 650 °C the 2 that didn't grow below that, and the 7 that didn't decompose (1 with graphite).", "Against the tabulated enthalpies of 26 whole reactions of 12 precursors (halides, carbonyls and RuO₄), for each molecule of precursor, the mean absolute error was 1.57 eV (47% of the mean size) in rev-vdW-DF2, 1.59 (47%) in r²SCAN+rVV10, 1.94 (57%) in optB88-vdW and 1.76 (52%) in RPBE. Every one was too far uphill in every method, so the methods' spread doesn't show this error. VASP repeated three of them in all but RPBE, and was a further 0.05 to 0.36 eV uphill (2% to 13% of the error). In rev-vdW-DF2, 93 differences between them of over 0.3 eV (5.1 on average) were 15% off, and 95% had the right sign. So rev-vdW-DF2 missed our pass mark (0.5 eV and 15%). For 3 that burn two precursors' ligands, the mean absolute error was 5.53 eV (8.9% of the mean size) in rev-vdW-DF2, 4.46 (7.1%) in r²SCAN+rVV10, 5.67 (9.1%) in optB88-vdW and 4.88 (7.8%) in RPBE. So rev-vdW-DF2 missed our pass mark (the same).", "Against 15 barriers of small molecules on Ru, Rh, Ir and NiAl, derived from measurements (three are those of functionals that match molecular beams, one of them RPBE), the mean absolute error was 0.41 eV (46% of the mean size) in rev-vdW-DF2, 0.50 (55%) in r²SCAN+rVV10, 0.35 (39%) in optB88-vdW and 0.16 (18%) in RPBE. On average rev-vdW-DF2 put the 7 from the gas 0.56 eV (77%) too low, the 5 splittings on the surface 0.29 eV (31%) too low and the 3 recombinations 0.28 eV (22%) too high. In rev-vdW-DF2, 29 differences between them of over 0.2 eV (0.87 on average) were 58% off, and 86% had the right sign. So rev-vdW-DF2 missed our pass mark (0.2 eV and 25%, with differences under 50% off and 85% right in sign). RPBE met it. Trends between faces are barely tested. No measured case had a halogen, a precursor or a large ligand, or was on Mo or a silicide.", "Against 9 binding energies of H, O and small molecules on Ru, Rh and Ir, derived from measurements, the mean absolute error was 0.33 eV (29% of the mean size) in rev-vdW-DF2, 0.49 (43%) in r²SCAN+rVV10, 0.33 (29%) in optB88-vdW and 0.29 (25%) in RPBE. In rev-vdW-DF2, all of them were too strong. RPBE's error is mostly that of NH₃ and two alkanes, which it binds too weakly or not at all. In rev-vdW-DF2, 7 differences between them of over 0.2 eV (0.61 on average) were 25% off, and 100% had the right sign. So rev-vdW-DF2 missed our pass mark (0.2 eV and 25%, with differences under 50% off and 85% right in sign). Trends between faces are barely tested. No measured case had a halogen, a precursor or a large ligand, or was on Mo or a compound."], "this_network": {"fragments": 36, "steps": {"with a saddle": 43, "with no saddle on their lowest proposed path": 2, "with an estimated top": 6, "dropped, since a fragment of theirs falls apart by itself": 4, "left out for want of a value": 1}, "layers": 10, "left_out": ["AlCl* + H* → Al* + HCl*"]}, "how_steps_are_given": "Each functional's list is the reaction energy and the barrier (electronic, in eV), and log10 of the rate constant per second at 200, 300 and 400 °C. All are for the bare face, and count from reactants that lie apart, so crowding changes them. A rate is the constant times each reactant's coverage, and a landing's is for one site at its dose's pressure. The bonds and the prefactor are rev-vdW-DF2's, and the prefactor goes with the electronic barrier at 300 °C. The lists of fastest steps rank only scissions, chosen transfers and desorption, and not additions or most other reverse steps, which may be faster.", "cycle": {"simulation": "rev-vdW-DF2's at 350 °C", "outcome": "unlimited growth, with solid C favoured", "its mean cycle's balance for each Co atom, to two figures, without traces but with side reactions, which an endless supply of gas can make huge": "0.84 Al(CH3)3(g) + 0.36 [CoCl2]2(g) + 0.28 CoCl2(g) → Co(s) + 0.61 Al(CH3)Cl2(g) + 0.23 AlCl3(g) + 0.95 C2H2(g) + 1.9 H2(g)", "route": "One closed route along that cycle's net flows, for one unit of Co. Others run beside it, so its net reaction needn't be the balance.", "net": {"reaction": "Al(CH3)3(g) + 1/2 [CoCl2]2(g) → Co(s) + Al(CH3)Cl2(g) + C2H2(g) + 2 H2(g)", "electronic energy, and free energy at 200, 300 and 400 °C with each gas at 1 bar, in eV": {"rev-vdW-DF2": [0.24, -1.39, -1.65, -1.92], "r²SCAN+rVV10": [0.99, -0.65, -0.91, -1.17], "optB88-vdW": [0.29, -1.34, -1.6, -1.87], "RPBE": [0.61, -1.02, -1.29, -1.55]}, "agreement": "The functionals agree on the sign at 300 °C, where they differ by up to 0.74 eV, or 54% of its mean size.", "by_other_methods": {"about": "Enthalpy at 298 K, partly from measurement. The gases and the solid's free atoms are in each method, in Gaussians, with rev-vdW-DF2's vibrations. The atoms condense by their elements' measured enthalpies of sublimation (CRC Handbook, 2000), and a compound forms from its elements in rev-vdW-DF2. It has no spin–orbit coupling, whose lowering of a heavy atom would put deposition further downhill. No rate or simulation uses it. Against the tabulated enthalpies of 12 reductions of gaseous halides and oxides by H₂, the mean absolute error was 0.46 eV (20% of the mean size) in ωB97M-V, 0.55 (23%) in ωB97M(2) and 0.35 (15%) in CCSD(T). So ωB97M-V missed our pass mark (0.5 eV and 15%). On the 26 reactions by which the slabs' methods were checked, the mean absolute error was 0.72 eV (21% of the mean size) in ωB97M-V, 0.85 (25%) in ωB97M(2) and 0.32 (9.4%) in CCSD(T). On the 3 that burn ligands, the mean absolute error was 1.68 eV (2.7% of the mean size) in ωB97M-V, 1.68 (2.7%) in ωB97M(2) and 0.32 (2.1%) in CCSD(T) (on the 1 that gave a value). No scored case had Rh or Ir. The double hybrid ωB97M(2) can break down on Ni and Co complexes: it gives 4.0 eV for Ni(CO)4 → Ni + 4 CO, over twice CCSD(T)'s 1.9. No scored case had Co.", "enthalpy_at_25_°C_eV": {"ωB97M-V": 0.43, "ωB97M(2)": 0.5}}}, "doses": [{"dose": "CoCl2", "sum": "1/2 [CoCl2]2(g) + Al(CH3)* → Co(s) + Al(CH3)Cl2(g)", "steps": [{"step": "[CoCl2]2(g) → 2 CoCl2*", "times": "1/2", "rev-vdW-DF2": [-5.22, 0.0, 3.7, 3.6, 3.3], "r²SCAN+rVV10": [-4.8, 0.0, 3.7, 3.5, 2.7], "optB88-vdW": [-5.14, 0.0, 3.7, 3.6, 3.1], "RPBE": [-2.94, 0.0, 3.1, 1.4, 0.1]}, {"step": "CoCl2* → CoCl* + Cl*, with no saddle by assumption", "note": "Many starts of CoCl2* fell apart as they relaxed on the learned potential PET-MAD, so the simulation lets it split and rejoin with no saddle, beside any path that has one. DFT didn't test that.", "reaction_energy_eV": {"rev-vdW-DF2": 0.04, "r²SCAN+rVV10": -0.18, "optB88-vdW": 0.05, "RPBE": -0.19}}, {"step": "CoCl* → Co* + Cl*", "rev-vdW-DF2": [-0.14, 0.14, 10.5, 10.8, 11.0], "r²SCAN+rVV10": [-0.17, 0.06, 11.4, 11.5, 11.6], "optB88-vdW": [-0.09, 0.18, 10.1, 10.4, 10.6], "RPBE": [0.21, 0.5, 6.7, 7.6, 8.3], "bonds_at_the_saddle": "Co–Cl 3.10 Å", "log10_prefactor": 12.0}, {"step": "Al(CH3)* + Cl* → Al(CH3)Cl*", "rev-vdW-DF2": [0.27, 0.28, 9.3, 9.8, 10.2], "r²SCAN+rVV10": [0.42, 0.43, 7.7, 8.5, 9.1], "optB88-vdW": [0.21, 0.24, 9.8, 10.2, 10.6], "RPBE": [0.18, 0.23, 9.8, 10.3, 10.6], "bonds_at_the_saddle": "Al–Cl 2.39 Å", "log10_prefactor": 12.3}, {"step": "Al(CH3)Cl* + Cl* → Al(CH3)Cl2*", "note": "In DFT further bonds parted beyond its top.", "rev-vdW-DF2": [0.03, 0.04, 11.9, 11.9, 12.0], "r²SCAN+rVV10": [0.09, 0.09, 11.5, 11.6, 11.7], "optB88-vdW": [0.03, 0.06, 11.6, 11.8, 11.8], "RPBE": [0.13, 0.15, 10.6, 10.9, 11.1], "bonds_at_the_saddle": "Al–Cl 3.07 Å", "log10_prefactor": 12.3}, {"step": "Al(CH3)Cl2* → Al(CH3)Cl2(g)", "rev-vdW-DF2": [1.84, 1.84, -2.3, 1.0, 3.2], "r²SCAN+rVV10": [2.03, 2.03, -4.3, -0.7, 1.8], "optB88-vdW": [1.79, 1.79, -1.7, 1.4, 3.6], "RPBE": [0.52, 0.52, 11.9, 12.6, 13.1], "log10_prefactor": 17.2}, {"step": "Co* → Co(s)", "reaction_energy_eV": {"rev-vdW-DF2": -1.03, "r²SCAN+rVV10": -0.95, "optB88-vdW": -0.98, "RPBE": -0.94}}]}, {"dose": "Al(CH3)3", "sum": "Al(CH3)3(g) → Al(CH3)* + C2H2(g) + 2 H2(g)", "steps": [{"step": "Al(CH3)3(g) → Al(CH3)* + 2 CH3*", "note": "No minimum was found for Al(CH3)3*, whose pieces stand for it.", "rev-vdW-DF2": [-2.26, 0.0, 5.0, 4.9, 4.9], "r²SCAN+rVV10": [-2.49, 0.0, 5.0, 4.9, 4.9], "optB88-vdW": [-2.04, 0.0, 5.0, 4.9, 4.9], "RPBE": [-0.76, 0.0, 5.0, 4.9, 4.9]}, {"step": "CH3* → CH2* + H*", "times": "2", "rev-vdW-DF2": [0.1, 0.65, 7.7, 8.7, 9.4], "r²SCAN+rVV10": [0.29, 0.85, 5.6, 7.0, 8.0], "optB88-vdW": [0.14, 0.7, 7.2, 8.3, 9.1], "RPBE": [0.22, 0.77, 6.5, 7.7, 8.6], "bonds_at_the_saddle": "C–H 1.71 Å", "log10_prefactor": 14.4}, {"step": "CH2* → CH* + H*", "times": "2", "rev-vdW-DF2": [-0.38, 0.19, 11.6, 11.9, 12.1], "r²SCAN+rVV10": [-0.24, 0.37, 9.7, 10.3, 10.7], "optB88-vdW": [-0.37, 0.22, 11.3, 11.6, 11.8], "RPBE": [-0.31, 0.25, 11.0, 11.4, 11.6], "bonds_at_the_saddle": "C–H 1.58 Å", "log10_prefactor": 13.5}, {"step": "CH* → C* + H*", "rev-vdW-DF2": [0.28, 1.03, 3.3, 5.1, 6.3], "r²SCAN+rVV10": [0.4, 1.22, 1.3, 3.4, 4.9], "optB88-vdW": [0.33, 1.09, 2.7, 4.5, 5.9], "RPBE": [0.44, 1.2, 1.6, 3.6, 5.1], "bonds_at_the_saddle": "C–H 1.66 Å", "log10_prefactor": 14.2}, {"step": "CH* + C* → CHC*", "rev-vdW-DF2": [-0.49, 0.87, 3.9, 5.5, 6.7], "r²SCAN+rVV10": [-1.23, 0.61, 6.6, 7.8, 8.6], "optB88-vdW": [-0.47, 0.9, 3.6, 5.3, 6.5], "RPBE": [-0.66, 0.82, 4.4, 6.0, 7.0], "bonds_at_the_saddle": "C–C 1.91 Å", "log10_prefactor": 13.1}, {"step": "CHC* + H* → C2H2*", "rev-vdW-DF2": [-0.25, 0.68, 6.4, 7.6, 8.5], "r²SCAN+rVV10": [-0.32, 0.85, 4.6, 6.2, 7.3], "optB88-vdW": [-0.28, 0.7, 6.2, 7.5, 8.4], "RPBE": [-0.34, 0.73, 5.9, 7.2, 8.2], "bonds_at_the_saddle": "C–H 1.68 Å", "log10_prefactor": 13.6}, {"step": "C2H2* → C2H2(g)", "rev-vdW-DF2": [2.94, 2.94, -14.1, -8.7, -4.9], "r²SCAN+rVV10": [3.12, 3.12, -15.9, -10.2, -6.2], "optB88-vdW": [2.76, 2.76, -12.1, -7.1, -3.5], "RPBE": [2.08, 2.08, -4.8, -1.1, 1.6], "log10_prefactor": 17.2}, {"step": "2 H* → H2*, with no saddle by assumption", "times": "2", "note": "Many starts of H2* fell apart as they relaxed on the learned potential PET-MAD, so the simulation lets it split and rejoin with no saddle, beside any path that has one. DFT didn't test that.", "reaction_energy_eV": {"rev-vdW-DF2": 0.81, "r²SCAN+rVV10": 0.94, "optB88-vdW": 0.78, "RPBE": 0.78}}, {"step": "H2* → H2(g)", "times": "2", "rev-vdW-DF2": [0.29, 0.29, 11.6, 12.0, 12.3], "r²SCAN+rVV10": [0.34, 0.34, 11.0, 11.6, 11.9], "optB88-vdW": [0.22, 0.22, 12.4, 12.7, 12.9], "RPBE": [0.02, 0.02, 13.0, 13.1, 13.1], "log10_prefactor": 14.6}]}]}, "competing_reactions": {"fastest_steps_of_each_reactant_and_ligand": {"CoCl2*": [{"step": "CoCl2* → CoCl* + Cl*, with no saddle by assumption", "values": "as above"}, {"step": "CoCl2* + Al* → AlCl* + CoCl*", "note": "Its top is the highest of several saddles.", "rev-vdW-DF2": [-0.39, 0.07, 12.1, 12.2, 12.3], "r²SCAN+rVV10": [-0.74, 0.0, 12.8, 12.8, 12.8], "optB88-vdW": [-0.44, 0.07, 12.1, 12.2, 12.3], "RPBE": [-1.12, 0.06, 12.1, 12.2, 12.3], "bonds_at_the_saddle": "Co–Cl 2.20 Å, Cl–Al 2.90 Å", "log10_prefactor": 12.8}, {"step": "CoCl2* → CoCl* + Cl*", "rev-vdW-DF2": [0.04, 0.23, 10.1, 10.5, 10.9], "r²SCAN+rVV10": [-0.18, 0.1, 11.5, 11.7, 11.8], "optB88-vdW": [0.05, 0.25, 9.9, 10.4, 10.7], "RPBE": [-0.19, 0.29, 9.6, 10.1, 10.5], "bonds_at_the_saddle": "Co–Cl 2.83 Å", "log10_prefactor": 12.6}, {"step": "CoCl2* → CoCl2(g)", "rev-vdW-DF2": [3.39, 3.39, -18.4, -12.3, -8.0], "r²SCAN+rVV10": [3.11, 3.11, -15.4, -9.8, -5.9], "optB88-vdW": [3.31, 3.31, -17.6, -11.6, -7.4], "RPBE": [1.99, 1.99, -3.5, 0.0, 2.5], "log10_prefactor": 17.5}], "CH3*": [{"step": "CH3* → CH2* + H*", "values": "as above"}, {"step": "CH3* → CH3(g)", "rev-vdW-DF2": [2.26, 2.26, -6.7, -2.6, 0.2], "r²SCAN+rVV10": [2.21, 2.21, -6.2, -2.2, 0.5], "optB88-vdW": [2.14, 2.14, -5.4, -1.6, 1.1], "RPBE": [1.57, 1.57, 0.7, 3.4, 5.3], "log10_prefactor": 17.2}]}, "the_precursor_alone": {"about": "One dose and purge of the precursor on the clean face at 400 °C, in rev-vdW-DF2's simulation.", "gases_given_off_less_taken_up_per_nm2": {"CoCl2(g)": -11, "Cl2(g)": 9.1, "[CoCl2]2(g)": -1.3}, "left_on_each_nm2": {"Cl*": 8.2}, "doubt": "For its gases to leave at 400 °C, the model's crowding has to weaken their binding: Cl2's by at least 2.4 eV. On a real face they may stay, or react in another way.", "one_of_its_routes": "CoCl2(g) → Co(s) + Cl2(g)", "steps": [{"step": "CoCl2(g) → CoCl2*", "rev-vdW-DF2": [-3.39, 0.0, 1.3, 2.7, 3.5], "r²SCAN+rVV10": [-3.11, 0.0, 2.1, 3.2, 3.7], "optB88-vdW": [-3.31, 0.0, 1.7, 3.0, 3.6], "RPBE": [-1.99, 0.0, 3.7, 3.8, 3.8]}, {"step": "CoCl2* → CoCl* + Cl*, with no saddle by assumption", "values": "as above"}, {"step": "CoCl* → Co* + Cl*", "values": "as above"}, {"step": "2 Cl* → Cl2(g)", "note": "No minimum was found for Cl2*, whose pieces stand for it.", "rev-vdW-DF2": [4.75, 4.75, -34.1, -25.4, -19.3], "r²SCAN+rVV10": [5.43, 5.43, -41.4, -31.4, -24.5], "optB88-vdW": [4.73, 4.73, -33.9, -25.2, -19.2], "RPBE": [3.79, 3.79, -23.9, -17.0, -12.2], "log10_prefactor": 16.3}, {"step": "Co* → Co(s)", "values": "as above"}]}, "by_thermodynamics": {"about": "Each reactant's most favourable overall reaction by itself or with the film, whatever its rate, among the calculated solids and this network's gases, by rev-vdW-DF2's free energy at 300 °C.", "CoCl2": {"reaction": "[CoCl2]2(g) → 2 CoCl2(s)", "electronic energy, and free energy at 200, 300 and 400 °C with each gas at 1 bar, in eV": {"rev-vdW-DF2": [-2.24, -1.0, -0.76, -0.52], "r²SCAN+rVV10": [-3.19, -1.95, -1.71, -1.47], "optB88-vdW": [-2.57, -1.34, -1.09, -0.85], "RPBE": [-0.48, 0.75, 1.0, 1.24]}, "agreement": "The functionals disagree on the sign at 300 °C, where they differ by up to 2.71 eV, or 238% of its mean size."}, "Al(CH3)3": {"reaction": "Co(s) + Al(CH3)3(g) → CoAl(s) + 3/4 C(s) + 9/4 CH4(g)", "electronic energy, and free energy at 200, 300 and 400 °C with each gas at 1 bar, in eV": {"rev-vdW-DF2": [-2.48, -2.77, -2.83, -2.89], "r²SCAN+rVV10": [-2.38, -2.67, -2.73, -2.79], "optB88-vdW": [-2.32, -2.61, -2.67, -2.73], "RPBE": [-2.26, -2.55, -2.61, -2.67]}, "agreement": "The functionals agree on the sign at 300 °C, where they differ by up to 0.22 eV, or 8% of its mean size."}}, "decomposition_in_the_gas": {"method": "Single points in Gaussian bases in our DFT code, on PBE0-D3(BJ) structures, for the single steps that a search with the learned potential OrbMol-v2 found likeliest. Saddles have transition-state theory's rates, and bonds that break without one a ceiling, from rejoining at every collision. The rates are for 10 Pa of the vapour in 100 Pa of N2, and are forward ones alone, so less is lost where the products rejoin. Surfaces, chains and routes of several steps aren't counted, and can be far faster. Against 5 measured rates of silanes' and aluminium alkyls' eliminations at high pressure, the rates were off by a mean factor of 18.1 in ωB97M-V, 19.8 in PBE0-D3(BJ) and 86.0 in r²SCAN-D4. As free-energy barriers, in ωB97M-V, 8 differences between them of over 0.2 eV (0.68 on average) were 29% off, and 100% had the right sign. So ωB97M-V missed our pass mark (tenfold, with differences under 50% off and 85% right in sign). No transition metal's rate was checked, nor the slowing at low pressure. These rates aren't in the simulation.", "CoCl2": {"fastest_at_400_°C": "CoCl2 → CoCl + Cl", "doubts": ["The splitting of Co2Cl4 isn't counted as decomposition. In ωB97M-V, under 0.1% of the formula units in 10 Pa are single CoCl2 at 100 °C, and 99.2% at 400 °C. The total lacks their reactions with each other, and the oligomers' own channels."], "log10 of a ceiling on the calculated channels' forward rate per second at 200, 300 and 400 °C": {"ωB97M-V": [-34.8, -26.1, -20.5], "PBE0-D3(BJ)": [-35.9, -26.8, -21.1], "r²SCAN-D4": [-36.8, -27.6, -21.7], "ωB97M(2)": [-34.3, -25.6, -20.1], "CCSD(T)": [-36.7, -27.6, -21.9]}}, "Al(CH3)3": {"fastest_at_400_°C": "Al(CH3)3 → Al(CH3)2 + CH3", "log10 of a ceiling on the calculated channels' forward rate per second at 200, 300 and 400 °C": {"ωB97M-V": [-21.6, -14.8, -9.9], "PBE0-D3(BJ)": [-18.9, -12.6, -8.1], "r²SCAN-D4": [-17.6, -11.4, -7.1], "ωB97M(2)": [-21.1, -14.3, -9.6], "CCSD(T)": [-20.3, -13.7, -9.0]}}}}, "simulated_growth": {"about": "Simulated every 25 °C. Growth is the metal's atoms a nm² in the last cycle, and counts from 0.15. It's unlimited, as in chemical vapour deposition, if it's over 30 or if a dose of the precursor by itself still deposits over a quarter as much after 200 to 1,900 s of it, on the shared steps, which lack any traps or routes that this cycle's add. That deposit may then still be changing, by tenfold or more. What one reactant deposits otherwise is named at about that share, and etching is a net loss of the metal. Such rates assume an endless supply of gas. Self-limited growth needn't be saturated, since the cycle may clear the residues that stop a reactant by itself. A window is where growth is self-limited, the metal's share of the deposit is within 9 at.% of the film's, the precursor doesn't go on depositing with its residues, and no foreign solid is named. One is named only if it's favoured at the end of every dose (in unlimited growth, of the precursor's), among the elements and the incomplete set of compounds, nearly all binary, that were calculated. The face also has to hold over one atom a nm² of each of its foreign elements, even if only in whole ligands, so a solid may be favoured within a window too. Of several, the one that gains most for each of its atoms is named, though another may be more stable. Where the cycles swing, and no solid passes that test in all of them, one that passes it in over half of them is named. All four functionals put every checked deposition from a halide, a carbonyl or RuO4 too far uphill, by about half of its enthalpy's mean size, so a lack of growth, or etching, may be false even where they agree.", "doubt": "For this halide the functionals may err downhill. rev-vdW-DF2's enthalpy of 1/2 [CoCl2]2(g) → Co(s) + Cl2(g) at 25 °C is 0.99 eV, 40% under ωB97M-V's 1.66 (which uses the metal's measured sublimation), and optB88-vdW's is near it. So their growth, above all by the precursor alone, may be false or begin too cold. AlCl leaves as fast as its vapour pressure in the model allows at 325 and 375 °C in r²SCAN+rVV10. That rate is an upper bound, and the pressure can be several powers of ten off, so any etching, onset or end of growth there is unsure. In rev-vdW-DF2 CoCl2's dose is over 10,000 times its vapour pressure at 50 to 225 °C, so it would probably just condense there. The model doesn't let it, so any growth there may be false. At 275 to 375 °C in r²SCAN+rVV10 growth counts as unlimited only because it's over 30 atoms a nm². It may be saturated, since one layer of Al can reduce about 70 of a monohalide. At 350 to 375 °C in rev-vdW-DF2; 200 °C in RPBE the cycles don't settle, but swing, and their mean is given. Such swings need the model's uniform layer, and may not be real. Near or below the simulated amounts of C*, DFT's layers rebuild the face or react, so their saturation is unsure, and a real face may go on reacting.", "rev-vdW-DF2": {"outcomes": {"50 to 100 °C": "no growth of Co", "125 to 200 °C": "no growth of Co, with solid CoCl2 favoured", "225 to 250 °C": "no growth of Co", "275 to 325 °C": "no growth of Co, with solid C favoured", "350 to 625 °C": "unlimited growth, with solid C favoured", "650 °C": "unlimited growth, off the film's composition, with solid C favoured; the co-reactant by itself, from the clean face, goes on depositing its own metal"}, "°C": [100, 150, 200, 250, 300, 350, 400], "Co in a cycle": [0, 0, 0, 0.035, 0.0067, 1.0, 22], "Co from the precursor alone": [0, 0, 0, 0.024, 0.23, 1.8, 9.1], "still_changing_in_the_last_cycle": "425 °C", "where_the_layer_swings_from_cycle_to_cycle_so_that_the_last_ones'_mean_is_given": "350 to 375 °C", "at_325_°C_where_the_cycles_give_no_growth": {"left_on_each_nm2": {"C*": 14}, "most_limiting_step": "2 Cl* → Cl2(g), in the dose and purge of CoCl2. Its barrier on the bare face is 4.75 eV. Made ten times faster both ways, it raises the growth a few cycles later from 0.016 to 0.048, the most of 5 tried that pile up no residue. Over the last 20 of 200 more cycles the mean growth is 0.051 with that haste, and 0.017 without."}}, "r²SCAN+rVV10": {"outcomes": {"50 to 200 °C": "no growth of Co, with solid CoCl2 favoured", "225 °C": "no growth of Co, with solid C favoured", "250 °C": "self-limited growth, with solid C favoured", "275 to 375 °C": "unlimited growth, with solid C favoured", "400 to 650 °C": "unlimited growth, off the film's composition, with solid C favoured; the co-reactant by itself, from the clean face, goes on depositing its own metal"}, "°C": [100, 150, 200, 250, 300, 350, 400], "Co in a cycle": [0, 0, 0, 29, 34, 39, 54], "Al in a cycle": [0, 0, 0, 0, 0, 0, 7.0], "Co from the precursor alone": [0, 0, 0, 0, 0, 0, 0], "atoms from Al(CH3)3 alone, in one dose after a long exposure of the clean face": [0, 0, 0.0094, 0.088, 0.79, 4.9, 22], "at_225_°C_where_the_cycles_give_no_growth": {"left_on_each_nm2": {"Cl*": 6.6, "C2*": 1.8, "C*": 0.91, "Al(CH3)Cl2*": 0.071}, "most_limiting_step": "CoCl* → Co* + Cl*, in the dose and purge of CoCl2. Its barrier on the bare face is 0.06 eV. Made ten times faster both ways, it raises the growth a few cycles later from 0.00034 to 20, the most of 11 tried that pile up no residue. Over the last 20 of 200 more cycles the mean growth is 20 with that haste, and 0.0001 without. It makes a bare adatom, which real growth may not need."}}, "optB88-vdW": {"outcomes": {"50 to 250 °C": "no growth of Co, with solid CoCl2 favoured", "275 to 325 °C": "no growth of Co, with solid C favoured", "350 to 375 °C": "self-limited growth, with solid C favoured", "400 to 550 °C": "unlimited growth, with solid C favoured", "575 °C": "unlimited growth, with solid C favoured; the co-reactant by itself, from the clean face, goes on depositing its own metal", "600 to 650 °C": "unlimited growth, off the film's composition, with solid C favoured; the co-reactant by itself, from the clean face, goes on depositing its own metal"}, "°C": [100, 150, 200, 250, 300, 350, 400], "Co in a cycle": [0, 0, 0, 0.0075, 0, 20, 30], "Co from the precursor alone": [0, 0, 0, 0.0066, 0.057, 0.33, 1.0], "atoms from Al(CH3)3 alone, in one dose after a long exposure of the clean face": [0, 0, 0, 0, 0, 0.018, 0.12], "where_the_layer_swings_from_cycle_to_cycle_so_that_the_last_ones'_mean_is_given": "350 to 375 °C", "at_325_°C_where_the_cycles_give_no_growth": {"left_on_each_nm2": {"C*": 14}, "most_limiting_step": "CoCl* → Co* + Cl*, in the dose and purge of CoCl2. Its barrier on the bare face is 0.18 eV. Made ten times faster both ways, it raises the growth a few cycles later from 0.0098 to 1.2, the most of 5 tried that pile up no residue. Over the last 20 of 200 more cycles the mean growth is 5.9 with that haste, and 0.0099 without. It makes a bare adatom, which real growth may not need."}}, "RPBE": {"outcomes": {"50 to 175 °C": "no growth of Co", "200 °C": "no growth of Co, with solid C favoured", "225 to 350 °C": "self-limited growth, with solid C favoured", "375 °C": "unlimited growth, with solid C favoured; the co-reactant by itself, from the clean face, goes on depositing its own metal", "400 to 650 °C": "unlimited growth, off the film's composition, with solid C favoured; the co-reactant by itself, from the clean face, goes on depositing its own metal"}, "°C": [100, 150, 200, 250, 300, 350, 400], "Co in a cycle": [0, 0, 0.14, 7.9, 9.9, 24, 39], "Al in a cycle": [0, 0, 0, 0, 0, 0, 9.7], "Co from the precursor alone": [0, 0, 0, 0, 0, 0, 0], "atoms from Al(CH3)3 alone, in one dose after a long exposure of the clean face": [0, 0, 0, 0, 0.43, 4.4, 28], "where_the_layer_swings_from_cycle_to_cycle_so_that_the_last_ones'_mean_is_given": "200 °C", "at_200_°C_where_the_cycles_give_no_growth": {"left_on_each_nm2": {"C*": 3.9, "Cl*": 3.2, "C2*": 0.49, "CHC*": 0.14}}}, "rev-vdW-DF2, if every adsorbate crowds every other": {"50 to 100 °C": "no growth of Co", "125 to 200 °C": "no growth of Co, with solid CoCl2 favoured", "225 to 275 °C": "no growth of Co", "300 to 350 °C": "unlimited growth", "375 to 650 °C": "unlimited growth, with solid C favoured"}, "rev-vdW-DF2, if a metal atom can join or leave the film with one halogen, as at a kink": {"50 to 175 °C": "no growth of Co, with solid CoCl2 favoured", "200 °C": "no growth of Co", "225 to 350 °C": "no growth of Co, with solid C favoured", "375 to 625 °C": "unlimited growth, with solid C favoured", "650 °C": "unlimited growth, off the film's composition, with solid C favoured; the co-reactant by itself, from the clean face, goes on depositing its own metal"}}, "one_simulated_cycle": {"about": "The mean of the last 43 of the 100 cycles, which swing, of rev-vdW-DF2's simulation at 350 °C, on each nm². Only the largest amounts are given.", "doses": [{"dose": "CoCl2", "gases_given_off_less_taken_up": {"Al(CH3)Cl2(g)": 0.62, "[CoCl2]2(g)": -0.37, "CoCl2(g)": -0.28, "AlCl3(g)": 0.24, "Cl2(g)": 0.039}, "left_after_its_purge": {"C*": 14}}, {"dose": "Al(CH3)3", "gases_given_off_less_taken_up": {"H2(g)": 1.9, "C2H2(g)": 0.96, "Al(CH3)3(g)": -0.86, "CH3(g)": 0.03}, "left_after_its_purge": {"C*": 14, "Al(CH3)*": 0.62, "Al*": 0.21}}]}, "simulated_window_up_to_400_°C": {"rev-vdW-DF2": "none", "r²SCAN+rVV10": "none", "optB88-vdW": "none", "RPBE": "none", "agreement": "No functional has one.", "rev-vdW-DF2, if every adsorbate crowds every other": "none", "rev-vdW-DF2, if the steps whose tops weren't found have no barrier": "none", "rev-vdW-DF2, if a metal atom can join or leave the film with one halogen, as at a kink": "none", "self-limited growth, without the window's other conditions": {"rev-vdW-DF2": "none", "r²SCAN+rVV10": "250 °C", "optB88-vdW": "350 to 375 °C", "RPBE": "225 to 350 °C"}}}